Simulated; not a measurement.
{"formula": "MnO", "space_group": "R-3m", "property": "sound speeds, the Debye temperature, and rough estimates of the thermal conductivity", "method": {"name": "Christoffel's equation for sound, starting from the crystal as relaxed in vdW-DF3-opt2", "program": "VASP 6.6.1", "run_in": "vdW-DF3-opt2", "by_quantity": ["Debye temperature, longitudinal speed of sound, transverse speed of sound: vdW-DF3-opt2, from the elastic constants"], "in_general": "The elastic constants, from strained cells in the ground state's own method, give the speeds and the Debye temperature. Cahill's model gives the conductivity of a glass, and Slack's formula a rough one for the crystal, with no scattering calculated and the anharmonicity guessed from Poisson's ratio. In our test on 51 measured crystals, with r²SCAN's elastic constants, Slack's was typically off by a factor of 2.6, either way. The ground state's own program gives the stresses. Our own scripts fit the elastic constants to them, and apply the published formulas."}, "structure": {"cell": {"a": 3.158, "c": 7.356}, "sites": [["Mn", "3a", 0, 0, 0], ["O", "3b", 0, 0, 0.5]], "relaxed_in": "vdW-DF3-opt2", "starting_structure": "a measured one from the Crystallography Open Database"}, "values": {"longitudinal_sound_speed_of_a_polycrystal_in_km/s": 6.33, "shear_sound_speed_of_a_polycrystal_in_km/s": 2.99, "Debye_mean_of_the_sound_speeds_in_km/s": 3.34, "highest_sound_speed_in_any_direction_in_km/s": 6.82, "lowest_sound_speed_in_any_direction_in_km/s": 2.57, "acoustic_impedance_of_a_polycrystal_in_MRayl": 35.2, "Debye_temperature_from_the_elastic_constants_in_K": 453, "least_lattice_thermal_conductivity_at_300_K_by_Cahill's_model_in_W/(m_K)": 1.18, "lattice_thermal_conductivity_at_300_K_by_Slack's_formula_in_W/(m_K)": 9.5}, "notes_on_the_results": {"notes": ["Sound, from the elastic constants by VASP's vdW-DF3-opt2: in a polycrystal 6.33 km/s lengthwise and 2.99 in shear, from a bulk modulus of 157 GPa, a shear modulus of 49.6 GPa and a density of 5.56 g/cm³. Its acoustic impedance is 35.2 MRayl.", "The three waves' speeds in km/s are 6.79, 3.35 and 2.57 along a; 5.97, 2.67 and 2.67 along c. Over all directions they range from 2.57 to 6.82.", "Debye temperature: 453 K, from a mean speed of 3.34 km/s, which is over the single crystal's directions and weights the slowest waves most.", "Cahill's model gives 1.18 W/(m K) at 300 K for the conductivity that its lattice would have as a glass, which is roughly the least that it could have.", "Slack's formula gives 9.5 W/(m K) at 300 K, for 2 atoms in the primitive cell and a Grüneisen parameter of 2.19, which is only guessed from Poisson's ratio, 0.36. No scattering of phonons was calculated."]}, "run_times": {"this_calculation": ["The learned potential PET-OMat, finite-difference Hessian to precondition DFT's relaxation, 5 runs (4 atoms): 2 to 3 s each on 4 vCPUs (AMD EPYC), summing to 12 s.", "VASP, vdW-DF3-opt2 relaxation in a fixed cell for the elastic constants, 5 runs (4 atoms, 500 k-points, spin-polarised, 1 step): 41 to 62 s each on 16 vCPUs, summing to 4.4 min.", "Together these used 71 vCPU-minutes."]}}